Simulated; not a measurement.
{"material": "amorphous Ti₅₀Al₂₀Te₃₀ oxide", "nominal_atomic_percent": {"Al": 6.9, "O": 65.52, "Te": 10.34, "Ti": 17.24}, "how_its_cells_were_made": "The learned potential PET-MAD-S 1.6 cooled 6 melts of about 98 atoms (starting temperature 3200 to 3600 K) at 69 to 80 K/ps, with its pressure corrected to DFT's, to 45% of their starting temperature, and then to 300 K in a few ps. VASP, in r²SCAN+rVV10 without spin, then relaxed each glass's atoms and volume at 0 K. Springs kept the hot anions from pairing. So fast a quench leaves more disorder than a real glass has, and the composition may really crystallise or unmix.", "cell": "Number 5 of 6. One cell's values scatter about the glass's.", "atoms_in_the_cell": {"Al": 6, "O": 63, "Te": 10, "Ti": 17}, "structure": {"method": "A learned potential's quench, last relaxed in r²SCAN+rVV10 by our DFT code.", "cubic_cell_side_angstrom": 10.708, "positions_angstrom": {"Al": [[4.81, 0.97, 6.74], [9.3, 4.41, 5.43], [5.39, 4.52, 1.48], [5.09, 5.58, 9.41], [10.46, 2.46, 0.2], [8.05, 5.35, 2.34]], "O": [[1.36, 4.51, 3.25], [6.63, 4.65, 9.1], [2.8, 2.38, 1.54], [9.82, 5.09, 1.71], [4.48, 6.68, 5.28], [5.24, 2.96, 2.58], [5.66, 4.69, 6.4], [6.12, 0.03, 7.47], [1.98, 10.19, 0.04], [0.99, 10.38, 7.11], [10.23, 7.74, 3.84], [2.43, 7.08, 2.97], [7.22, 2.1, 8.68], [4.98, 10.28, 0.92], [2.05, 1.98, 4.0], [9.94, 8.18, 6.97], [9.9, 7.85, 0.45], [1.44, 8.07, 5.59], [3.77, 4.86, 8.5], [1.33, 6.47, 0.23], [0.77, 3.82, 10.37], [3.7, 4.96, 2.06], [5.17, 1.31, 5.04], [2.54, 9.85, 3.86], [10.38, 3.11, 4.97], [9.85, 1.67, 7.31], [5.53, 9.0, 4.72], [8.69, 4.44, 3.77], [8.42, 9.4, 4.79], [7.16, 4.42, 1.13], [10.55, 2.35, 1.97], [8.82, 10.01, 2.09], [2.09, 5.17, 6.3], [5.04, 7.62, 2.52], [3.16, 8.13, 0.34], [8.73, 10.29, 8.68], [8.18, 3.94, 6.66], [3.02, 9.74, 8.52], [7.8, 1.13, 5.77], [6.46, 10.65, 3.0], [10.65, 0.92, 10.16], [0.38, 5.96, 8.43], [8.01, 7.14, 2.36], [0.36, 8.94, 9.26], [1.85, 1.71, 8.48], [7.46, 6.85, 5.14], [8.91, 3.09, 10.44], [5.03, 5.99, 0.36], [5.13, 3.24, 0.12], [6.13, 5.26, 3.32], [3.96, 3.9, 4.65], [10.48, 0.4, 4.76], [5.45, 9.0, 9.45], [3.68, 10.41, 6.09], [0.71, 8.94, 2.04], [10.05, 5.96, 5.77], [3.99, 1.09, 10.13], [5.41, 6.69, 8.05], [3.93, 0.65, 2.67], [7.46, 8.35, 7.44], [2.73, 7.31, 7.45], [6.79, 1.37, 0.74], [4.31, 2.32, 7.67]], "Te": [[10.56, 5.46, 10.31], [9.16, 8.47, 8.67], [8.54, 0.46, 4.16], [7.15, 5.38, 7.34], [5.79, 3.57, 4.41], [0.54, 1.63, 6.03], [5.65, 8.79, 7.59], [3.29, 2.73, 9.19], [6.94, 10.18, 1.23], [1.99, 0.77, 2.58]], "Ti": [[9.44, 8.25, 2.16], [3.83, 9.71, 10.22], [1.45, 8.29, 3.72], [3.73, 6.85, 1.61], [0.96, 6.47, 6.8], [7.18, 3.07, 10.3], [9.05, 7.72, 5.33], [1.08, 8.4, 0.3], [2.39, 9.27, 6.82], [3.73, 5.83, 6.84], [1.11, 0.1, 9.13], [10.43, 3.85, 2.95], [4.75, 1.59, 1.13], [8.08, 1.0, 7.62], [2.9, 3.64, 3.08], [5.77, 7.19, 4.21], [4.59, 10.44, 4.24]]}}, "density": {"method": "The volume that VASP's r²SCAN+rVV10 gave after the learned potential's quench.", "known_error": "It was 4% from the measured density (root mean square) in 45 oxide glasses and dense films.", "g_per_cm3": 4.41}, "thermal_conductivity": {"method": "Calculated by the harmonic theory of Allen and Feldman, in r²SCAN+rVV10 without spin, by our plane-wave PAW DFT code. That relaxed the cell's atoms again at its volume, to 0.003 eV/Å, and found its force constants by perturbation theory, at 500 eV and Γ. They were interpolated to 4×4×4 wavevectors, with the long-ranged forces of the Born charges. A mode's diffusivity sums its couplings to the others by the heat flux, and we gave that sum's delta function a Gaussian's standard deviation of 1.2 meV, which is four spacings of the lower half of the modes. The modes have Bose–Einstein statistics, and the structure is frozen at every temperature. Anharmonicity, the long free paths of sound waves, any electrons' heat and a film's interfaces are left out.", "known_error": "It usually reads low, and it failed its check on films. For about 55 bulk oxide glasses at room temperature, it gave a median 0.8 of the measured value, and 0.65 to 1.1 for eight in ten. About a quarter of those were measured as diffusivities, which we multiplied by our own heat capacities. For 19 oxide and nitride films the median was 0.8 too, but that range was 0.5 to 1.6, and it predicted the changes between one laboratory's films no better than assuming none. In–Zn and In–Ga–Zn oxides read 0.45 to 0.75, and no oxide of Hf or Zr could be checked. Other temperatures are nearly unchecked, and the cold values can be much lower still, as Si₃N₄'s was at 100 K.", "at_300_k_w_per_m_k": 0.904, "along_x_y_and_z_at_300_k_w_per_m_k": [0.887, 0.847, 0.978], "by_temperature_w_per_m_k": {"100 K": 0.412, "150 K": 0.598, "200 K": 0.735, "250 K": 0.833, "300 K": 0.904, "400 K": 0.994, "500 K": 1.05, "600 K": 1.08}}, "dielectric_response": {"method": "Perturbation theory in r²SCAN+rVV10 by our DFT code, on a shifted 2×2×2 mesh, with the ions' part from the harmonic modes at Γ. One soft mode can dominate that part in a cell.", "known_error": "These weren't themselves checked against measurements. In 356 oxide cells both constants were a median 2% above those of a method in VASP, whose static constant erred by about 25% against measured oxides. That one was 1.6 to 1.8 times too high for five of nine films with much La or Zr, and only 0.4 to 0.6 of the four highest measured constants, those of Nb₂O₅, SrTa₂O₆, LaLuO₃ and a bismuth borate.", "electronic_dielectric_constant": 4.8, "static_dielectric_constant": 23.3, "mean_born_charges_e": {"Al": 3.08, "O": -2.41, "Te": 4.66, "Ti": 5.09}}, "run_times": ["r²SCAN+rVV10 relaxation, perturbation theory with a field and Allen–Feldman sums in our DFT code (96 atoms): 571 s on 16 vCPUs (AMD EPYC)."]}